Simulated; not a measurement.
{"formula": "KOCN", "space_group": "Ima2", "property": "spin–orbit splittings at the band edges", "method": {"name": "r²SCAN with spin–orbit coupling", "program": "dft", "known_error": "In our tests on 11 semiconductors with no atom heavier than tellurium, r²SCAN's split-off energies were typically 5% under the measured ones (in Carrier and Wei, arXiv:cond-mat/0403409), while its gaps are usually too narrow, and its spin splittings have had only one test against measurement (Sakano et al., arXiv:1205.3005)."}, "notes": ["The bands, and so the gap, were made self-consistent with spin–orbit coupling, with no atom moved.", "Coordinates of k are in the reciprocal axes of the conventional cell.", "The remaining notes are on the crystal's structure and ground state.", "The gap in r²SCAN is typically 20 to 30% too narrow, by our tests."], "caution": "The crystal's structure or ground state is in some doubt; see the notes after the results.", "structure": {"cell": {"a": 6.936, "b": 6.031, "c": 6.094}, "sites": [["K", "4a", 0, 0, 0], ["C", "4b", 0.25, 0.0028, 0.4948], ["O", "4b", 0.25, 0.6396, 0.1366], ["N", "4b", 0.25, 0.1404, 0.3557]], "relaxed_in": "r²SCAN", "starting_structure": "a calculated one from the Materials Project"}, "values": {"r²SCAN_gap_without_the_coupling_eV": 5.42, "r²SCAN_gap_with_the_coupling_eV": 5.42, "valence_top_at": "zone-boundary point k = (1, 0, 0)", "conduction_bottom_at": "Γ", "valence_spin_splitting_meV": 0, "valence_spin_splitting_coefficient_α_eV_Å": "under 0.05", "conduction_spin_splitting_meV": 0, "conduction_spin_splitting_coefficient_α_eV_Å": "under 0.05"}, "ground_state": {"method": "r²SCAN", "program": "dft", "energy_above_hull_meV_per_atom": 53, "magnetic_order": "none"}, "notes_on_the_results": {"notes": ["Without the coupling, neither edge is a threefold level that lies clear of the other bands, so no split-off energy is given.", "Spins at the valence edge: the band's two branches lie within 1 meV of each other. Near the zone-boundary point k = (1, 0, 0) they have no splitting that is linear in k, or one with a coefficient under 0.05 eV Å. The fit gives about 0.005, which is too small to be resolved here.", "Spins at the conduction edge: the band's two branches lie within 1 meV of each other. Near Γ they have no splitting that is linear in k, or one with a coefficient under 0.05 eV Å.", "The remaining notes are on the crystal's structure and ground state.", "The crystal lies 53 meV per atom above another structure of this formula, one from our own calculations in space group R-3c."]}, "run_times": {"this_property": ["r²SCAN+SOC single point with band energies (8 atoms, 4×4×4 k-mesh, with a search for the band edges over many further k-points): 13 s on 16 vCPUs (Intel Xeon)."]}}